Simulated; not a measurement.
{"material": "amorphous SiO₂/largely crystalline HfO₂ with an oxide layer of 50% Ag and 50% Lu, at 10.9×10¹⁴ cations/cm²", "family": "thinner and thicker dipole layers between amorphous silica and largely crystalline hafnia", "design": {"dopant": "Lu", "codopant": "Ag", "share": 50, "cations": 12}, "added_cations_1e14_per_cm2": {"Ag": 5.44, "Lu": 5.44}, "method": "Learned potentials made this structure. NEP89 quenched the two films, and PET-MAD relaxed them, and then, with every mass set to 25 u, melted the middle of the stack at 5000 K, held it at 3200 K for 4.5 ps, cooled it to 1400 K in 9 ps and then to 100 K, and relaxed it. r²SCAN at 500 eV (PAW, Γ point, dipole correction) then relaxed it for up to 12 steps, towards 0.12 eV/Å. Atoms tagged 0 stayed where the potentials put them, and those tagged 2 moved as one body. The undoped stacks' and crystalline oxides' values were calculated beforehand in the DFT code, with the same PAW files. A threshold shift is the vacuum step of a blank, which is the same stack with a layer of HfO₂, less this stack's. The blank's layer has as many cations as this one. What HSE06 adds to the blank is taken from a blank with eight. No cell was tested for whether bonds still join the silica to the hafnia.", "check_against_measurements": "At this dose the method failed its check. With La, Al and Y, mean shifts from the blank were 0.37 V off, where predicting no shift gives 0.29, though the three came out in the measured order. From the stack with no layer, which wasn't the check's zero, they were 0.20 V off. The measured values were interpolated or scaled from other doses, and the other elements and quantities are unchecked at this one. No measured shift was compared for Ag. No measured shift was compared for Lu.", "limits": "There is no silicon channel, gate metal or fixed charge, and the layer was put at the interface by hand. The potentials have no explicit long-range electrostatics. PET-MAD's energies favour large dipoles more than r²SCAN's do, so it probably exaggerates differences between layers. The slab's free faces can set its gap. The melt's height is fixed by an assumed volume for each oxide, which the added thickness mostly repeats.", "note": "This is one small glass. Its step scatters from glass to glass by 0.6 to 1.2 V, depending on the layer, so only the mean of many is a prediction. A state's shares are as the DFT code divides it among the atoms, and another division would give other shares.", "zero_of_the_shifts": "The blank only adds HfO₂ to HfO₂, which should shift nothing, yet its vacuum step lies 0.41 ± 0.05 V from that of the stack with no layer, for an unknown cause. So the zero of these shifts is unsure by about that much, and those from the blank were mostly more negative than the measured ones.", "threshold_shift_of_all_cells_V": {"mean": -1.001, "standard_error": 0.092, "cells": 122, "mean_from_the_stack_with_no_layer": -0.573}, "r2SCAN": {"vacuum_step_hafnia_less_silica_eV": 0.125, "slab_gap_eV": 2.276, "highest_filled_state_shares": {"O": 0.46, "Si": 0.0, "Hf": 0.03, "Ag": 0.49, "Lu": 0.01}, "lowest_empty_state_shares": {"O": 0.43, "Si": 0.05, "Hf": 0.0, "Ag": 0.51, "Lu": 0.01}, "threshold_shift_V": -1.478, "largest_force_left_eV_per_angstrom": 0.138, "dopants": {"Ag": {"effective_coordination_number": 3.76, "oxygen_bond_angstrom": 2.391, "share_of_its_oxygens_on_Si": 0.41, "share_of_its_oxygens_on_Hf": 0.73}, "Lu": {"effective_coordination_number": 5.34, "oxygen_bond_angstrom": 2.223, "share_of_its_oxygens_on_Si": 0.41, "share_of_its_oxygens_on_Hf": 0.56}}, "Si_O_Si_bridges": 42, "oxygens_on_one_Si": 12, "O_O_bonds": 0}, "structure_from_the_learned_potentials": {"cell_angstrom": [10.5, 10.5, 30.0], "elements": "O O O O Si Si O Si Si Si Si O O Si O O O O Si O O O Si O O O Si Si O Si Si Si Si O O O O Si O O O Si O Si O O O O Si O O O O O O Si Si O Si O O O O O Si O O O O Si O O Hf O O O O O O O O O O O O O O Hf O Hf O Hf O O Hf O O O O O Hf Hf O Hf O O O O O Hf O Hf Hf Hf O Hf O Hf O Hf O O O O O O Hf Hf Hf O Hf O O O Hf Hf Hf O O O O Hf Hf O Ag Lu Ag O Lu O O O Ag O Lu Ag O O Lu Ag O Ag O Lu O O Lu O", "tags": "111001101011111101001001001001000101011101111011100000110100111010100101112111121122211222112212121121212222222112221212121211122212112121121112111111111111111111111111", "positions_angstrom": [[1.454, 3.134, 10.565], [9.738, 6.618, 14.546], [1.603, 4.236, 12.957], [1.158, 9.436, 7.274], [10.282, 9.322, 8.081], [8.352, 7.668, 11.573], [7.336, 9.65, 15.096], [3.871, 9.848, 6.589], [1.23, 2.845, 12.194], [7.702, 5.45, 6.54], [4.048, 0.112, 9.469], [5.163, 7.213, 11.059], [0.961, 5.664, 10.839], [9.576, 7.782, 17.901], [4.672, 4.913, 16.542], [10.233, 2.386, 12.497], [6.388, 6.367, 6.341], [2.151, 8.199, 11.08], [8.786, 3.986, 8.933], [4.925, 8.612, 6.419], [10.294, 4.456, 8.937], [4.45, 1.598, 8.91], [5.206, 7.167, 7.102], [0.85, 10.217, 12.009], [5.641, 7.363, 8.667], [8.546, 9.056, 5.501], [6.864, 8.281, 14.375], [4.771, 2.083, 7.397], [7.656, 3.997, 5.806], [1.149, 4.509, 9.733], [1.164, 9.407, 5.663], [3.706, 4.853, 7.997], [9.131, 0.048, 5.904], [4.672, 4.975, 9.326], [3.899, 6.18, 7.061], [8.167, 3.64, 10.382], [9.299, 10.493, 7.533], [7.636, 4.692, 11.576], [7.476, 8.465, 10.426], [3.497, 5.56, 11.749], [9.624, 7.906, 7.62], [0.715, 8.859, 11.057], [1.686, 6.737, 13.195], [8.604, 6.121, 15.583], [5.296, 9.712, 10.0], [0.422, 7.996, 5.255], [2.327, 1.783, 12.696], [6.0, 4.732, 11.508], [4.838, 5.582, 10.816], [3.931, 3.467, 7.165], [6.352, 2.299, 7.265], [4.395, 0.877, 6.354], [0.125, 0.099, 5.197], [2.744, 9.601, 5.404], [0.32, 7.62, 18.967], [2.402, 0.253, 12.198], [9.46, 7.758, 5.985], [9.908, 8.069, 11.602], [7.792, 2.586, 6.611], [8.871, 6.288, 5.764], [8.196, 6.137, 11.102], [8.102, 4.388, 13.027], [8.236, 4.568, 15.814], [8.246, 1.367, 5.622], [5.932, 8.233, 9.995], [8.867, 2.793, 7.822], [3.154, 9.886, 13.321], [2.251, 5.004, 8.696], [7.91, 5.144, 8.146], [1.892, 5.6, 12.13], [3.472, 9.816, 8.177], [0.088, 9.525, 9.65], [1.85, 2.469, 19.387], [6.662, 2.101, 17.469], [1.484, 9.438, 24.8], [8.332, 7.743, 18.958], [1.014, 2.276, 17.551], [9.433, 6.408, 17.026], [5.507, 6.086, 20.559], [6.726, 5.94, 24.803], [3.088, 9.399, 21.18], [4.641, 8.589, 16.913], [1.798, 7.688, 22.983], [9.541, 9.443, 24.75], [9.538, 5.947, 24.758], [8.37, 5.902, 21.166], [0.549, 4.288, 19.02], [5.579, 0.69, 24.371], [4.328, 4.197, 22.79], [8.17, 5.943, 23.281], [0.844, 0.392, 19.361], [4.359, 7.736, 20.638], [4.328, 0.69, 22.785], [7.054, 4.192, 22.987], [7.284, 2.357, 19.378], [7.053, 0.691, 22.987], [3.039, 7.397, 15.138], [4.284, 5.95, 24.748], [0.378, 5.988, 20.854], [8.87, 1.061, 18.89], [5.582, 4.192, 24.375], [4.332, 0.541, 20.573], [7.052, 7.692, 22.99], [4.402, 4.377, 20.659], [1.801, 0.69, 22.983], [9.58, 0.692, 22.797], [9.54, 2.441, 24.752], [6.727, 9.442, 24.803], [1.799, 4.194, 22.977], [2.916, 9.439, 23.267], [4.285, 9.443, 24.74], [0.055, 0.506, 17.329], [6.91, 1.011, 15.781], [0.336, 0.69, 24.378], [9.58, 4.194, 22.798], [5.578, 7.691, 24.375], [3.078, 4.193, 19.074], [0.336, 4.191, 24.379], [3.559, 1.347, 18.806], [0.334, 7.689, 24.381], [4.868, 1.078, 15.895], [1.482, 5.936, 24.801], [5.324, 8.29, 13.993], [1.483, 2.444, 24.794], [8.952, 9.444, 21.107], [3.272, 2.458, 21.12], [9.794, 0.77, 20.652], [2.919, 5.942, 23.27], [8.168, 9.442, 23.279], [4.286, 2.442, 24.739], [9.715, 4.232, 20.668], [6.727, 2.441, 24.799], [0.466, 2.517, 20.861], [5.338, 9.314, 19.994], [8.171, 2.441, 23.278], [9.48, 7.494, 20.717], [2.918, 2.443, 23.265], [6.058, 1.383, 20.541], [8.465, 2.451, 21.151], [9.581, 7.688, 22.797], [2.997, 5.916, 21.093], [1.758, 5.936, 19.299], [3.818, 6.722, 16.841], [4.328, 7.69, 22.787], [6.429, 8.531, 18.113], [1.156, 5.889, 15.14], [9.643, 1.134, 10.694], [7.258, 7.031, 15.399], [3.552, 7.829, 12.925], [9.641, 9.119, 17.039], [9.207, 1.59, 16.152], [7.756, 8.051, 13.014], [6.858, 5.775, 18.711], [8.494, 4.021, 19.024], [9.862, 3.682, 17.248], [2.54, 9.422, 18.47], [5.66, 3.678, 19.249], [1.907, 6.031, 17.18], [9.13, 3.05, 14.266], [10.002, 8.92, 14.68], [0.256, 4.037, 15.377], [6.035, 4.107, 14.942], [7.15, 2.172, 14.316], [3.608, 9.868, 15.571], [3.373, 7.244, 18.897], [1.645, 10.238, 16.355], [4.639, 2.884, 17.479], [3.071, 0.315, 10.715]]}, "structure_after_r2SCAN": {"cell_angstrom": [10.5, 10.5, 30.0], "elements": "O O O O Si Si O Si Si Si Si O O Si O O O O Si O O O Si O O O Si Si O Si Si Si Si O O O O Si O O O Si O Si O O O O Si O O O O O O Si Si O Si O O O O O Si O O O O Si O O Hf O O O O O O O O O O O O O O Hf O Hf O Hf O O Hf O O O O O Hf Hf O Hf O O O O O Hf O Hf Hf Hf O Hf O Hf O Hf O O O O O O Hf Hf Hf O Hf O O O Hf Hf Hf O O O O Hf Hf O Ag Lu Ag O Lu O O O Ag O Lu Ag O O Lu Ag O Ag O Lu O O Lu O", "tags": "111001101011111101001001001001000101011101111011100000110100111010100101112111121122211222112212121121212222222112221212121211122212112121121112111111111111111111111111", "positions_angstrom": [[1.528, 3.134, 10.561], [9.877, 6.472, 14.653], [1.652, 4.246, 12.938], [1.158, 9.436, 7.274], [10.282, 9.322, 8.081], [8.367, 7.635, 11.588], [7.407, 9.479, 15.23], [3.871, 9.848, 6.589], [1.293, 2.831, 12.185], [7.702, 5.45, 6.54], [4.072, 0.103, 9.471], [5.19, 7.202, 11.062], [0.917, 5.643, 10.826], [9.584, 7.54, 17.999], [4.776, 4.631, 16.666], [10.289, 2.38, 12.452], [6.388, 6.367, 6.341], [2.165, 8.145, 11.038], [8.786, 3.986, 8.933], [4.925, 8.612, 6.419], [10.305, 4.416, 8.929], [4.45, 1.598, 8.91], [5.206, 7.167, 7.102], [0.896, 10.187, 11.98], [5.641, 7.363, 8.667], [8.546, 9.056, 5.501], [6.916, 8.18, 14.421], [4.771, 2.083, 7.397], [7.656, 3.997, 5.806], [1.156, 4.49, 9.731], [1.164, 9.407, 5.663], [3.706, 4.853, 7.997], [9.131, 0.048, 5.904], [4.689, 4.969, 9.313], [3.899, 6.18, 7.061], [8.143, 3.626, 10.358], [9.299, 10.493, 7.533], [7.647, 4.656, 11.583], [7.503, 8.425, 10.417], [3.48, 5.569, 11.696], [9.624, 7.906, 7.62], [0.736, 8.823, 11.05], [1.641, 6.758, 13.171], [8.664, 5.971, 15.601], [5.347, 9.713, 9.958], [0.422, 7.996, 5.255], [2.363, 1.744, 12.706], [6.005, 4.727, 11.518], [4.851, 5.574, 10.809], [3.931, 3.467, 7.165], [6.352, 2.299, 7.265], [4.395, 0.877, 6.354], [0.125, 0.099, 5.197], [2.744, 9.601, 5.404], [0.352, 7.293, 19.017], [2.44, 0.201, 12.218], [9.46, 7.758, 5.985], [9.914, 8.057, 11.592], [7.792, 2.586, 6.611], [8.871, 6.288, 5.764], [8.224, 6.098, 11.122], [8.14, 4.269, 13.003], [8.328, 4.396, 15.764], [8.246, 1.367, 5.622], [5.958, 8.225, 9.995], [8.867, 2.793, 7.822], [3.167, 9.794, 13.331], [2.251, 5.004, 8.696], [7.91, 5.144, 8.146], [1.87, 5.64, 12.099], [3.472, 9.816, 8.177], [0.094, 9.503, 9.644], [1.922, 2.155, 19.424], [6.746, 1.846, 17.532], [1.57, 9.108, 24.854], [8.35, 7.511, 19.066], [1.07, 1.999, 17.572], [9.352, 6.197, 17.106], [5.561, 5.761, 20.641], [6.812, 5.609, 24.857], [3.158, 9.077, 21.23], [4.594, 8.324, 16.941], [1.884, 7.357, 23.037], [9.627, 9.112, 24.804], [9.624, 5.617, 24.812], [8.447, 5.571, 21.214], [0.622, 3.988, 19.063], [5.665, 0.36, 24.425], [4.414, 3.867, 22.844], [8.256, 5.613, 23.335], [0.914, 0.09, 19.362], [4.418, 7.41, 20.687], [4.414, 0.36, 22.839], [7.14, 3.862, 23.041], [7.366, 2.045, 19.438], [7.139, 0.361, 23.041], [3.263, 6.874, 15.026], [4.37, 5.62, 24.802], [0.456, 5.672, 20.906], [8.961, 0.766, 18.915], [5.668, 3.861, 24.429], [4.416, 0.212, 20.622], [7.138, 7.361, 23.043], [4.449, 4.065, 20.722], [1.888, 0.36, 23.037], [9.667, 0.361, 22.851], [9.626, 2.111, 24.806], [6.813, 9.111, 24.857], [1.885, 3.864, 23.031], [3.002, 9.109, 23.321], [4.371, 9.112, 24.794], [0.057, 0.274, 17.36], [7.048, 0.86, 15.81], [0.422, 0.359, 24.432], [9.666, 3.864, 22.852], [5.664, 7.36, 24.429], [3.15, 3.875, 19.104], [0.422, 3.86, 24.432], [3.632, 1.029, 18.844], [0.42, 7.358, 24.435], [4.962, 0.884, 15.946], [1.569, 5.606, 24.855], [5.35, 8.334, 14.082], [1.569, 2.113, 24.848], [9.059, 9.136, 21.164], [3.347, 2.132, 21.158], [9.876, 0.452, 20.692], [3.005, 5.611, 23.324], [8.254, 9.111, 23.333], [4.372, 2.112, 24.793], [9.793, 3.921, 20.717], [6.813, 2.111, 24.853], [0.548, 2.2, 20.898], [5.394, 8.967, 20.025], [8.257, 2.111, 23.331], [9.541, 7.172, 20.779], [3.004, 2.112, 23.319], [6.166, 0.988, 20.556], [8.548, 2.127, 21.196], [9.667, 7.358, 22.851], [3.047, 5.594, 21.134], [1.815, 5.631, 19.34], [3.864, 6.408, 16.868], [4.414, 7.36, 22.841], [6.451, 8.232, 18.094], [1.291, 5.579, 15.073], [9.634, 1.07, 10.754], [7.302, 6.84, 15.319], [3.624, 7.722, 12.968], [9.696, 8.893, 17.178], [9.225, 1.414, 16.19], [7.721, 7.992, 13.005], [6.933, 5.483, 18.803], [8.574, 3.715, 19.068], [9.94, 3.46, 17.264], [2.577, 9.11, 18.495], [5.732, 3.339, 19.369], [1.946, 5.76, 17.16], [9.156, 2.915, 14.256], [10.918, 8.521, 15.007], [0.342, 3.766, 15.362], [6.062, 3.862, 15.036], [7.2, 1.999, 14.304], [3.765, 9.709, 15.587], [3.44, 6.906, 18.932], [1.65, 9.962, 16.25], [4.713, 2.588, 17.571], [3.135, 0.286, 10.743]]}, "run_times": ["melt and quench of 2 cells with the learned potential PET-MAD, 64 runs (168 atoms): 2,308 to 5,326 s each on 4 vCPUs (AMD EPYC, Intel Xeon).", "r²SCAN relaxation, 125 runs (168 atoms): 147 to 1,434 s each on 16 vCPUs (AMD EPYC, Intel Xeon).", "HSE06 single point, 4 runs (168 atoms): 546 to 1,213 s each on 16 vCPUs (AMD EPYC, Intel Xeon)."]}